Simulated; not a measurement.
{"formula": "BaRu4Ge4", "space_group": "I4/m", "property": "Bader charges", "method": {"name": "r²SCAN, with Bader's analysis of the density", "program": "our DFT code", "known_error": "In our tests on over 100 crystals, our DFT code's and VASP's mean charges of an element differed by 0.01 e in the median, and by about 0.3 e at most, in perchlorates, where our DFT code's match a calculation with all the electrons."}, "notes": ["A Bader charge is not an oxidation state: in a salt it's usually smaller, and in an alloy it also counts how the atoms share the space.", "Our own script averages the atoms' charges, and gives any maximum of the density on a bond between two like atoms of a non-metal or metalloid to those atoms.", "Electrons between the atoms, as in an electride, count as an atom's unless the density has a maximum there."], "values": {"mean_charges_e": {"Ba": 1.32, "Ru": -0.4, "Ge": 0.07}, "mean_basin_volumes_Å3": {"Ba": 26.1, "Ru": 17.8, "Ge": 17.1}}, "structure": {"cell": {"a": 8.675, "c": 4.398}, "sites": [["Ba", "2a", 0, 0, 0], ["Ru", "8h", 0.1183, 0.4007, 0], ["Ge", "8h", 0.2187, 0.6607, 0]], "relaxed_in": "r²SCAN", "starting_structure": "a calculated one from the Alexandria database"}, "ground_state": {"method": "r²SCAN", "program": "our DFT code", "energy_above_hull_meV_per_atom": 78, "magnetic_order": "none"}, "run_times": {"this_property": ["Our DFT code, r²SCAN single point with Bader charges (9 atoms, 648 k-points): 57 s on 4 vCPUs (Intel Xeon)."]}}